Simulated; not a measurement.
{"formula": "Sr2AlNbO6", "space_group": "Fm-3m", "property": "point defect", "of": {"defect": "Sr vacancy"}, "method": {"name": "r²SCAN supercell at one k-point, searched from several starting structures in PBEsol, corrected for its size, and set against HSE06's band edges", "program": "VASP 6.6.1, with our DFT code for the band edges and the permittivity, and pydefect 0.10.1 for the correction", "known_error": "This sort of defect wasn't checked systematically, but donors' levels deeper than 0.1 eV were 0.4 eV from measured ones on average, and anion vacancies' 0.6 eV, and localised holes were up to 0.8 eV too deep; formation energies were 0.5 eV off for Schottky and Frenkel pairs, nearly all in halides, and a like calculation of neutral oxygen vacancies was 0.8 eV off."}, "notes": ["At a charge of 0 or above, the vacancy's holes can bond the anions around it in many ways. So further starting structures brought those anions together, or moved one towards the empty site. The most promising new structures, if any, were also relaxed in r²SCAN, and count where it finds them clearly lower. A still lower one isn't ruled out.", "Only the nearest neighbours are listed, so longer bonds may be left out. In such a compound of Nb, HSE06's gap may be too wide as well as too narrow, and the levels' depths err with it. The edges' error also passes into the formation energies of charged states, and of those with a shallow or localised carrier.", "The remaining notes are on the crystal's structure and ground state.", "In a wide-gap oxide of Ti, V, Nb, Ta, Mo or W, the gap in r²SCAN is typically 0 to 15% below the measured edge of absorption, by our tests."], "caution": "Some of these results are doubtful; see the notes after them.", "structure": {"cell": {"a": 7.788}, "sites": [["Sr", "8c", 0.25, 0.25, 0.25], ["Al", "4a", 0, 0, 0], ["Nb", "4b", 0.5, 0.5, 0.5], ["O", "24e", 0.2455, 0, 0]], "relaxed_in": "r²SCAN", "starting_structure": "a calculated one from the Materials Cloud three-dimensional crystals database, as copied in the data set Massive Atomic Diversity"}, "values": {"host_band_gap_eV": 4.51, "stable_charges": [2, -1, -2], "further_charges_may_be_stable": true, "transition_levels": [{"charges": "+2/-1", "above_valence_band_eV": 0.25, "below_conduction_band_eV": 4.27}, {"charges": "-1/-2", "above_valence_band_eV": 0.49, "below_conduction_band_eV": 4.02, "kind": "hole localised at the defect"}], "formation_energy_with_fermi_level_at_valence_band_top_eV": {"+2": 3.62, "0": 4.29, "-1": 4.37, "-2": 4.86}, "formation_energy_with_fermi_level_in_mid_gap_eV": 0.34, "growth_for_these_energies": {"favours_the_defect": "most", "chemical_potentials_from_elements_at_0_K_eV": {"Sr": -5.96}, "in_equilibrium_with": ["O₂ gas at 1000 K and 1 bar", "solid Al₂O₃ from the Materials Project", "solid SrNb₂O₆ from the Materials Project"]}, "opposite_growth": {"chemical_potentials_from_elements_at_0_K_eV": {"Sr": -1.03}, "in_equilibrium_with": ["elemental Nb", "solid SrO from the Materials Project", "solid Sr₁₀Al₆O₁₉ from the Materials Project"], "adds_to_formation_energy_eV": 4.93}, "unpaired_electrons": {"+2": 0, "-1": 1, "-2": 0}, "capture_of_a_carrier": {"charge_before": -1, "captures": "electron", "zero_phonon_line_eV": 4.02, "relaxation_energy_eV": 1.23, "mean_phonon_energy_meV": 61, "huang_rhys_factor": 20.0, "classical_barrier_to_nonradiative_capture_eV": 1.59, "emission_peak_if_radiative_eV": 2.8, "emission_width_at_300_K_eV": 0.71}}, "ground_state": {"method": "r²SCAN", "program": "our DFT code", "energy_above_hull_meV_per_atom": 0, "magnetic_order": "none"}, "notes_on_the_results": {"notes": ["Charges from +2 to −2 were calculated, in a supercell of 60 atoms whose images lie 9.5 Å apart. There, at one mean-value k-point, away from Γ, VASP relaxed 22 defect structures with PBEsol, and then, with r²SCAN, the best at each charge that the defect held. A relaxation stops, often at its first step in the second functional, once it is predicted to gain under 4 meV more in the first or 8 meV in the second, and that gain is counted. One that runs out of steps may have up to 50 meV left. The size correction (after Kumagai and Oba) uses a static permittivity of 26.", "Aligned by the mean electrostatic potential, HSE06's valence-band top lies 0.76 eV below r²SCAN's, and its conduction-band bottom 0.31 eV above r²SCAN's, whose gap is 3.44 eV with the supercell's settings. Unless it is said below, a deep level stays put while those edges move, so its depth changes by that edge's shift.", "The level (+2/−1) is where those two charges cross, but the charge +1 may be stable between them, since its electron might trap itself in so polar a crystal, and no distortion that would trap it was calculated. Whatever that state's energy, the charges +2 and 0 cross 0.34 eV above the valence-band top and 4.18 eV below the conduction-band bottom. At the level (−1/−2) the hole is localised on a single O (one with 1 Al, 1 Nb and 3 Sr neighbours). Its energy is taken from the orbital that it empties, in the distorted cell with that orbital filled, since r²SCAN would spread it out, and moves with the valence-band top from r²SCAN to HSE06.", "At a charge of −2, its 12 nearest O (at first 2.75 Å away) move about 0.05 Å outwards. At a charge of +2, one O atom nearby moves 2.3 Å, and then has 2 O at 1.48 Å. At a charge of −1 the defect has the localised hole. 64% of its orbital is on one O. The O's bond to Al, of 1.88 Å, hardly changes, its bond to Nb, of 1.96 Å, lengthens by 0.18 Å, and its 3 bonds to Sr, of 2.69 to 2.73 Å, change by between −0.01 and +0.24 Å. The O moves 0.21 Å relative to those neighbours.", "At a charge of 0 it or the atoms near it can rearrange, but the best such structure that was found misses being stable by 0.18 eV where it comes nearest: one O atom nearby moves 1.6 Å, and then has 1 O at 1.51 Å.", "At a charge of −1 the defect can capture an electron from the conduction-band bottom, which frees 4.02 eV. The atoms then move, by 3.3 amu^½ Å in mass-weighted distance, and give 1.23 eV to phonons, so the emission peaks at 2.80 eV. Of that relaxation, 0.58 eV is the correction for the cell's size, mostly for the ions' polarisation beyond it. The motion and its forces are only those within the cell. By the forces that set off that motion, the phonons' mean energy is 61 meV, and so the Huang–Rhys factor is 20. That makes the band 0.65 eV wide at half its height in the cold, and 0.71 eV at 300 K. The two states' parabolas cross 1.6 eV up, which is the classical barrier to capture without light. Any error in HSE06's gap passes into these energies. Stiff modes rule the phonons' mean energy, so the Huang–Rhys factor is a lower bound. The electron is taken from its band's edge, though by this method it first traps itself in this crystal, by 0.37 eV, which would lower the zero-phonon line by as much. In our tests in GaN, this method's emission peaks were 0.15 to 0.9 eV too low.", "These further numbers aren't settled. By r²SCAN's own states, at +2, 0 and −2, without the trapped one, (+2/−2) lies 0.31 eV above the valence-band top. With a calculated band mass of 1.4 free-electron masses, a hydrogen-like model would bind the electron at a charge of +1 by roughly 0.12 eV.", "By this method a hole also traps itself in the perfect crystal, by perhaps 0.22 eV, so no more than the rest of its depth binds it to the defect.", "O₂ is taken as no richer than at 1000 K and 1 bar, and all else is at 0 K. With the Fermi level less than 2.09 eV below the conduction-band bottom its energy is below zero, so it would form until it had pushed the Fermi level back."]}, "run_times": {"this_property": ["Our DFT code, r²SCAN single point (10 atoms, 4×4×4 k-mesh): 4 s on 4 vCPUs (Intel Xeon 6975P-C).", "Our DFT code, HSE06 single point (10 atoms, 4×4×4 k-mesh): 8 s on 16 vCPUs (Intel Xeon).", "Our DFT code, r²SCAN single point with band energies (10 atoms, 6×6×6 k-mesh, bands at 4 k-points): 6 s on 4 vCPUs (Intel Xeon 6975P-C).", "Our DFT code, r²SCAN DFPT Γ-point phonons, permittivity and Born charges with their ground state (10 atoms, 4×4×4 k-mesh, further k-points of its own for the field's response): 24 s on 4 vCPUs (AMD EPYC).", "pydefect, finite-size charge corrections, 25 runs: 1 to 4 s each on 4 vCPUs (AMD EPYC), summing to 55 s.", "Its runs, timed or not, include those on the perfect crystal, and any on an element, but not those behind its hull of competing phases."]}}